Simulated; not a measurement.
{"formula": "Sr3OsO6", "space_group": "P-1", "property": "phonon spectrum", "method": {"name": "harmonic phonons by finite displacements in r²SCAN", "program": "Our DFT code for the forces and phonopy 4.13 for the interpolation, with our own scripts for the force constants and sums", "known_error": "In our tests of r²SCAN, 11 of 136 crystals with a measured structure had an imaginary mode, and in 7 crystals whose lowest mode was at 20i to 73i cm⁻¹, VASP's lay within 9 cm⁻¹ of it."}, "notes": ["The force constants are from frozen waves at 8 distinct wavevectors, on a superlattice that is at least 11 Å across. The softest waves were calculated again with more k-points.", "The electrons are smeared by 0.15 eV, which weakens any anomaly that comes from the Fermi surface.", "The zone's boundary is listed only where a wave doubles the cell.", "The k-points can move a metal's low modes far: in our tests a denser mesh raised one by half in one metal, and made a large imaginary one real in another.", "The spectrum is that of this magnetic state, and weak moments that the real metal lacks could hide an instability.", "The dispersion's lines are in the reciprocal axes of the conventional cell, and run from Γ up to the wave that doubles the primitive cell. A point with * is interpolated, which is least sure for the lowest branches, and can make a real mode imaginary.", "A negative frequency is an imaginary one.", "Wavevectors q are in the reciprocal axes of the conventional cell.", "The values leave out spin–orbit coupling.", "The remaining notes are on the crystal's structure and ground state.", "Without a U, r²SCAN can turn an insulating oxide or halide with moments into a metal.", "The magnetic orders were compared without spin–orbit coupling, which is strong on Os, and can change which is lowest.", "r²SCAN can give a metal moments that are too large, or that the real one lacks, and can choose the wrong order."], "caution": "Some of these results are doubtful; see the notes after them.", "values": {"has_imaginary_modes": true, "most_imaginary_frequency_cm-1": -45, "most_imaginary_at": "q = (1/2, 1/2, 1/2)", "highest_frequency_cm-1": 768, "optical_frequencies_at_gamma_cm-1": [97, 115, 125, 129, 136, 145, 153, 167, 168, 172, 205, 240, 248, 269, 315, 331, 336, 362, 367, 373, 441, 554, 564, 568, 576, 584, 768], "frequencies_at_zone_boundary_cm-1": {"q = (1/2, 1/2, 1/2)": [-45, 52, 74, 90, 98, 99, 117, 119, 124, 125, 169, 171, 182, 217, 228, 276, 304, 315, 346, 356, 379, 390, 417, 436, 533, 558, 598, 611, 631, 678], "q = (0, 1/2, 0)": [-17, 63, 72, 94, 110, 110, 135, 141, 141, 157, 159, 167, 194, 204, 229, 258, 289, 303, 350, 351, 367, 369, 403, 435, 561, 568, 572, 595, 633, 711], "q = (1/2, 1/2, 0)": [-9, 59, 74, 97, 99, 104, 105, 119, 152, 156, 167, 174, 182, 205, 230, 246, 296, 307, 338, 353, 369, 381, 423, 427, 529, 570, 585, 592, 638, 711], "q = (1/2, 0, 1/2)": [7, 58, 60, 94, 104, 108, 141, 143, 144, 157, 164, 170, 194, 203, 230, 259, 298, 301, 344, 355, 372, 381, 396, 430, 538, 564, 573, 590, 644, 711], "q = (0, 0, 1/2)": [49, 62, 69, 78, 100, 107, 126, 129, 138, 145, 163, 172, 186, 198, 230, 238, 290, 315, 338, 348, 355, 373, 427, 439, 536, 564, 566, 600, 651, 706], "q = (0, 1/2, 1/2)": [58, 74, 82, 82, 97, 101, 107, 110, 118, 128, 173, 186, 204, 213, 216, 268, 294, 306, 340, 367, 373, 401, 418, 418, 557, 577, 593, 626, 632, 660], "q = (1/2, 0, 0)": [65, 74, 93, 98, 103, 103, 104, 119, 121, 162, 185, 189, 196, 201, 226, 247, 275, 297, 342, 350, 359, 366, 425, 449, 559, 570, 573, 587, 605, 689]}, "dispersion_cm-1": {"(ζ, 0, 0)": {"ζ = 0": [0, 0, 0, 97, 115, 125, 129, 136, 145, 153, 167, 168, 172, 205, 240, 248, 269, 315, 331, 336, 362, 367, 373, 441, 554, 564, 568, 576, 584, 768], "ζ = 1/4*": [46, 49, 90, 98, 103, 111, 117, 124, 145, 149, 170, 181, 188, 195, 234, 247, 275, 306, 334, 341, 365, 371, 391, 446, 552, 569, 571, 582, 591, 735], "ζ = 1/2": [65, 74, 93, 98, 103, 103, 104, 119, 121, 162, 185, 189, 196, 201, 226, 247, 275, 297, 342, 350, 359, 366, 425, 449, 559, 570, 573, 587, 605, 689]}, "(0, ζ, 0)": {"ζ = 0": [0, 0, 0, 97, 115, 125, 129, 136, 145, 153, 167, 168, 172, 205, 240, 248, 269, 315, 331, 336, 362, 367, 373, 441, 554, 564, 568, 576, 584, 768], "ζ = 1/4*": [44, 50, 72, 91, 99, 114, 125, 132, 147, 153, 164, 169, 184, 203, 236, 253, 286, 308, 334, 356, 362, 366, 383, 440, 561, 563, 572, 587, 597, 746], "ζ = 1/2": [-17, 63, 72, 94, 110, 110, 135, 141, 141, 157, 159, 167, 194, 204, 229, 258, 289, 303, 350, 351, 367, 369, 403, 435, 561, 568, 572, 595, 633, 711]}, "(0, 0, ζ)": {"ζ = 0": [0, 0, 0, 97, 115, 125, 129, 136, 145, 153, 167, 168, 172, 205, 240, 248, 269, 315, 331, 336, 362, 367, 373, 441, 554, 564, 568, 576, 584, 768], "ζ = 1/4*": [42, 51, 82, 85, 109, 116, 122, 128, 130, 139, 163, 172, 181, 201, 239, 242, 285, 313, 334, 340, 358, 375, 396, 443, 547, 557, 569, 590, 609, 746], "ζ = 1/2": [49, 62, 69, 78, 100, 107, 126, 129, 138, 145, 163, 172, 186, 198, 230, 238, 290, 315, 338, 348, 355, 373, 427, 439, 536, 564, 566, 600, 651, 706]}}, "density_of_states": {"bin_width_cm-1": 40, "percent_of_modes": [1, 8, 14, 10, 10, 6, 4, 6, 7, 7, 5, 1, 0, 3, 9, 4, 1, 2, 1, 0], "percent_imaginary": 0.2}, "mean_frequency_cm-1": null, "zero_point_energy_meV_per_atom": null, "vibrational_entropy_J_per_K_mol_atoms": null, "isochoric_heat_capacity_J_per_K_mol_atoms": null}, "structure": {"cell": {"a": 5.825, "b": 5.846, "c": 5.914, "alpha": 90.05, "beta": 118.63, "gamma": 119.01}, "sites": [["Sr", "1a", 0, 0, 0], ["Sr", "2i", 0.4953, 0.2598, 0.7248], ["Os", "1g", 0, 0.5, 0.5], ["O", "2i", 0.0238, 0.7999, 0.362], ["O", "2i", 0.0687, 0.6798, 0.816], ["O", "2i", 0.4542, 0.6741, 0.6787]], "relaxed_in": "r²SCAN", "starting_structure": "a calculated one from the Open Quantum Materials Database"}, "ground_state": {"method": "r²SCAN", "program": "our DFT code", "energy_above_hull_meV_per_atom": 30, "magnetic_order": "antiferromagnetic"}, "notes_on_the_results": {"notes": ["There are imaginary modes at 3 of the 8 wavevectors that were calculated. The lowest calculated mode is 45i cm⁻¹ at q = (1/2, 1/2, 1/2). It has 60% of its kinetic energy on Sr and 40% on O. O moves furthest. So in r²SCAN the crystal would distort at 0 K, but that functional can invent such a mode in a magnetic metal. In our test it gave a stable ferromagnet (hcp Co) a mode of about 250i cm⁻¹ in two codes, where PBEsol has a real one at 266 cm⁻¹.", "The sums over the modes don't count as values, since they need every mode to be real. With every imaginary mode, which is 0.2% of all, taken as a real one of the same size, the sums over the zone give a mean frequency of 291 cm⁻¹, a zero-point energy of 54.1 meV per atom, and at 298 K an entropy of 25.4 and a heat capacity of 20.5 J/(K·mol of atoms). The lowest gap in the spectrum runs from 316 to 330 cm⁻¹.", "It's calculated as a metal, without LO–TO splitting, so if the real crystal has a gap, the top of each band of modes may be too low.", "The forces are those of its calculated antiferromagnetic order at 0 K.", "The remaining notes are on the crystal's structure and ground state.", "The crystal lies 30 meV per atom above another structure of this formula, one built by analogy with a form of Sr₃TeO₆, in space group P-1 too but with its atoms arranged differently.", "Spin–orbit coupling takes the ground state's density of states at the Fermi level from 0.20 to 0.01 per eV per atom."]}, "run_times": {"this_property": ["Our DFT code, r²SCAN single point, 215 runs (spin-polarised): from 20 s (20 atoms, 192 k-points) to 6.0 min (40 atoms, 250 k-points) on 16 vCPUs, summing to 5.7 h.", "phonopy, phonon spectrum and thermal properties from given force constants (10 atoms): 3 s on 4 vCPUs (Intel Xeon).", "phonopy, phonon density of states from given force constants (10 atoms): 3 s on 4 vCPUs (Intel Xeon).", "phonopy, phonon dispersion from given force constants (10 atoms): 2 s on 4 vCPUs (Intel Xeon).", "Together these used 91 vCPU-hours."]}}